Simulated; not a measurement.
{"formula": "Li2SrTiS4", "space_group": "I-42m", "property": "spin–orbit splittings at the band edges", "method": {"name": "r²SCAN with spin–orbit coupling", "program": "dft", "known_error": "In our tests on 11 semiconductors with no atom heavier than tellurium, r²SCAN's split-off energies were typically 5% under the measured ones (in Carrier and Wei, arXiv:cond-mat/0403409), while its gaps are usually too narrow, and its spin splittings have had only one test against measurement (Sakano et al., arXiv:1205.3005)."}, "notes": ["The bands, and so the gap, were made self-consistent with spin–orbit coupling, with no atom moved.", "Coordinates of k are in the reciprocal axes of the conventional cell.", "The remaining notes are on the crystal's structure and ground state.", "The gap in r²SCAN is typically 20 to 30% too narrow, by our tests."], "values": {"r²SCAN_gap_without_the_coupling_eV": 2.18, "r²SCAN_gap_with_the_coupling_eV": 2.18, "valence_top_at": "zone-boundary point k = (0, 0, 1)", "conduction_bottom_at": "zone-boundary point k = (0, 0, 1)", "valence_spin_splitting_meV": 0, "valence_spin_splitting_coefficient_α_eV_Å": 0.05, "conduction_spin_splitting_meV": 0, "conduction_spin_splitting_coefficient_α_eV_Å": "under 0.05"}, "structure": {"cell": {"a": 6.612, "c": 7.897}, "sites": [["Li", "4d", 0, 0.5, 0.25], ["Sr", "2a", 0, 0, 0], ["Ti", "2b", 0, 0, 0.5], ["S", "8i", 0.1995, 0.1995, 0.337]], "relaxed_in": "r²SCAN", "starting_structure": "a calculated one from the Alexandria database"}, "ground_state": {"method": "r²SCAN", "program": "dft", "energy_above_hull_meV_per_atom": 38, "magnetic_order": "none"}, "notes_on_the_results": {"notes": ["Without the coupling, neither edge is a threefold level that lies clear of the other bands, so no split-off energy is given.", "Spins at the valence edge: the band's two branches lie within 1 meV of each other. Near the zone-boundary point k = (0, 0, 1) they part by 2αk, with a linear coefficient α of 0.05 eV Å across [0 0 1] and next to nothing along it. The spins turn the opposite way to k as k goes round the point, in Dresselhaus's pattern. Their component along any one axis makes up at most 50% of their squared length, with each direction of k weighted by its splitting squared. Rashba's pattern makes up 0% of the spins' squared length, with the same weights.", "Spins at the conduction edge: the band's two branches lie within 1 meV of each other. Near the zone-boundary point k = (0, 0, 1) they have no splitting that is linear in k, or one with a coefficient under 0.05 eV Å. The fit gives about 0.022, which is too small to be resolved here."]}, "run_times": {"this_property": ["r²SCAN+SOC single point with band energies (8 atoms, 75 k-points, with a search for the band edges over many further k-points): 21 s on 16 vCPUs (Intel Xeon)."]}}